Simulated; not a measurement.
{"property": "how strain changes a hop's barrier", "host": "β-Ga2O3", "formula": "Ga2O3", "defect": "Ti on a site of Ga paired with a vacancy of Ga", "symbol": "Ti_Ga–v_Ga", "method": "Plane-wave PAW DFT, in a supercell of 170 sites with one k-point away from Γ, Gaussian smearing of 0.01 eV and no symmetry, at 0 K and without vibrations, dispersion or spin–orbit coupling. The starts are the lowest form and the highest saddle of the lowest path for long-range travel that a search with elastic bands had found in r²SCAN, without strain and with an older build. That path keeps the vacancy within 4.5 Å of the guest. r²SCAN relaxed the atoms to 0.005 eV/Å without strain, and to 0.01 at each strain of the series. The saddle, to twice those forces, came from a minimum-mode search that tested its curvature and order once but not its ends, and was mostly followed by relaxations across that mode and our own Newton steps along it. HSE06 and PBEsol each moved the atoms again, without strain. Each method has its own lattice and elastic constants, and its cutoff's middle is 570 eV in r²SCAN, 510 eV in HSE06 and 510 eV in PBEsol. Each relaxed cell was searched for lower electronic states. A strained one starts from the unstrained structure and magnetic order, so another form may come lower under strain. Dipoles come from the stress less the perfect supercell's, averaged over the defect's own symmetry. Charged formation energies have Kumagai and Oba's correction, with r²SCAN's static permittivity and its slope in the strain. Their dipoles take the band edge's own slope, in place of the program's estimated offset. A barrier is a plain difference of energies.", "known_error": "This kind missed its check against measurements. The main methods missed five measured migration volumes, all small, by 93% of their mean size on average. Only one was in a host with a gap, germanium, where r²SCAN has the right sign but over twice the size. No saddle's anisotropy was checked. A migration volume can depend on the supercell's size, mostly in oxides and Ge. In r²SCAN a larger supercell changed 13 of 77 migration volumes by over 10% and 0.5 Å³, with a median of 19% among those. Ten of them were among the 32 in oxides, and two among the five in Ge.", "definitions": "Strain and stress are positive in tension. The conventional cell's a lies along x and its b in the plane of x and y, and tensors are listed as xx, yy, zz, yz, xz and xy. The elastic dipole is minus the formation energy's slope in the strain, with the atoms' chemical potentials fixed. The relaxation volume is that energy's slope in the pressure, where 1 Å³ is 6.24 meV/GPa. It's the crystal's change of volume at a fixed number of sites. An atom's listed neighbours are only its nearest, and may leave out bonds that are over about a tenth longer. So these volumes and the series leave out the new site that a vacancy's atom may take elsewhere, which its formation volume and enthalpy would include. A charged defect's values depend on where its electrons go, and have the Fermi level tied to the valence band's top unless they name the conduction band. Where a strain splits either edge, dipoles and slopes take its mean. The barrier is the saddle's energy over the lowest form's, which needn't lie beside it, and leaves out the defect's formation. The migration dipole is the saddle's less the mean over the lowest form's orientations, and a positive migration volume means that pressure raises the barrier. Under biaxial strain the crystal is a film on the named plane with a free face, and under uniaxial stress a bar along the named direction with free sides, both by linear elasticity.", "notes": ["This charge needn't be the stable one at a given Fermi level.", "Without strain, one such path runs only along one line, or any equivalent one, and the search found none as low that spreads further."], "host_crystal": {"space_group": "C2/m", "a_b_c_Å": {"r²SCAN": [12.256, 3.04, 5.809], "HSE06": [12.279, 3.042, 5.808], "PBEsol": [12.279, 3.047, 5.81]}, "β_in_r²SCAN_degrees": 103.8, "volume_per_atom_Å3": {"r²SCAN": 10.51, "HSE06": 10.53, "PBEsol": 10.56}, "bulk_modulus_GPa": {"r²SCAN": 181, "HSE06": 181, "PBEsol": 168}, "elastic_constants_in_r²SCAN_GPa": {"C11": 243, "C12": 126, "C13": 138, "C15": -20, "C22": 355, "C23": 84, "C25": 13, "C33": 355, "C35": 9, "C44": 55, "C46": 19, "C55": 74, "C66": 99}, "band_gap_eV": {"r²SCAN": 3.02, "HSE06": 4.19, "PBEsol": 2.23}, "gap_under_pressure_meV_per_GPa": {"r²SCAN": 45.0, "HSE06": 46.3, "PBEsol": 45.6}}, "lowest_form": {"charge": -2, "net_spin_μB": 0, "structure_in_r²SCAN": {"point_group_within_0.1_Å": "2/m", "in_words": "One Ti lies between the sites, with 6 O at 1.91 to 1.99 Å. A site of Ga, which in the perfect crystal has 4 neighbours at a mean 1.84 Å, is empty, with 4 O at 1.82 to 2.00 Å from its middle. A second has the same distances.", "nearest_atoms_Å": ["Ti 0.00 0.00 0.00", "O 0.30 1.44 -1.34", "O -0.30 -1.44 1.34", "O -0.29 1.45 1.33", "O 0.29 -1.45 -1.33", "O -1.79 0.00 -0.67", "O 1.79 0.00 0.67", "O -2.81 0.00 2.57", "O 2.81 0.00 -2.57"]}, "Bader_charges_and_volumes_in_r²SCAN": "Ti +2.37 e and 6.8 Å³; the perfect host's Ga +1.99 e and 7.7 Å³; the perfect host's O -1.33 e and 12.4 Å³", "elastic_dipole_eV": {"r²SCAN": [7.8, -7.5, 7.0, 0.0, 2.2, 0.0], "HSE06": [8.0, -8.1, 7.8, 0.0, 1.4, 0.0], "PBEsol": [7.3, -7.2, 6.3, 0.0, 1.9, 0.0]}, "relaxation_volume_Å3": {"r²SCAN": 2.9, "HSE06": 3.0, "PBEsol": 2.9}, "relaxation_volume_with_the_Fermi_level_at_the_conduction_band_Å3": {"r²SCAN": -11.5, "HSE06": -11.8, "PBEsol": -11.7}}, "saddle": {"charge": -2, "net_spin_μB": 0, "structure_in_r²SCAN": {"point_group_within_0.1_Å": "1", "in_words": "One Ti lies between the sites, with 3 O at 1.74 to 1.89 Å and 1 O at 2.09 Å. A site of Ga, which in the perfect crystal has 6 neighbours at a mean 2.00 Å, is empty, with 6 O at 1.94 to 2.22 Å from its middle. A site of Ga, which in the perfect crystal has 6 neighbours at a mean 2.00 Å, is empty, with 6 O at 1.97 to 2.25 Å from its middle. The host's other largest moves are Ga by 0.40 Å, O by 0.36 Å and O by 0.31 Å.", "nearest_atoms_Å": ["Ti 0.36 0.27 0.07", "O -0.74 -0.16 1.35", "O 0.01 -0.13 -1.65", "O 1.90 1.31 0.39", "O -0.55 2.88 1.14", "O 1.72 -1.30 0.35", "O -2.07 1.32 -0.80", "O -0.77 -3.33 1.23", "O -2.20 -1.64 -0.87", "O 0.01 3.02 -1.52", "O -0.03 -3.35 -1.51", "Ga 3.10 -0.10 0.71"]}, "Bader_charges_and_volumes_in_r²SCAN": "Ti +2.29 e and 8.2 Å³", "elastic_dipole_eV": {"r²SCAN": [7.4, -0.4, 18.3, 2.0, -2.3, 5.3], "HSE06": [8.0, -0.1, 18.7, 2.0, -2.1, 5.5], "PBEsol": [6.5, -1.0, 16.4, 1.9, -2.3, 5.2]}, "relaxation_volume_Å3": {"r²SCAN": 7.1, "HSE06": 7.6, "PBEsol": 6.6}, "relaxation_volume_with_the_Fermi_level_at_the_conduction_band_Å3": {"r²SCAN": -7.4, "HSE06": -7.2, "PBEsol": -8.0}}, "hop": {"largest_moves_between_its_ends": "Ti by (0.7, -1.4, 0.1) Å", "barrier_eV": {"r²SCAN": 2.51, "HSE06": 2.59, "PBEsol": 2.5}, "migration_dipole_eV": {"r²SCAN": [-0.4, 7.1, 11.3, 2.0, -4.5, 5.3], "HSE06": [0.0, 8.0, 11.0, 2.0, -3.5, 5.5], "PBEsol": [-0.8, 6.2, 10.1, 1.9, -4.2, 5.2]}, "migration_volume_Å3": {"r²SCAN": 4.2, "HSE06": 4.6, "PBEsol": 3.7}, "slopes_of_the_barrier": {"meV_per_%_of_biaxial_strain": {"(0 0 1)": {"r²SCAN": 11, "HSE06": -9, "PBEsol": 18}}, "meV_per_%_of_strain_under_uniaxial_stress": {"[1 0 0]": {"r²SCAN": 77, "HSE06": 70, "PBEsol": 75}}}, "classical_rates_with_an_assumed_prefactor_of_1e13_per_s": {"at_400_°C": {"log10_of_hops_per_s": {"r²SCAN": -5.8, "HSE06": -6.4, "PBEsol": -5.7}, "factor_at_1_GPa_of_pressure": {"r²SCAN": 0.64, "HSE06": 0.61, "PBEsol": 0.67}, "range_of_the_methods_in_decades": 0.7}, "at_1000_°C": {"log10_of_hops_per_s": {"r²SCAN": 3.1, "HSE06": 2.7, "PBEsol": 3.1}, "factor_at_1_GPa_of_pressure": {"r²SCAN": 0.79, "HSE06": 0.77, "PBEsol": 0.81}, "range_of_the_methods_in_decades": 0.4}}}, "agreement_of_the_methods": "Each of the defect's volumes and slopes has 3 methods. Of the 7 that aren't close to zero, they differ on the sign of 1 (the biaxial slope for the barrier on (0 0 1)), and their range is a median 10% of the largest size.", "series_in_r²SCAN": {"hydrostatic_pressure": {"volume_change_%": [-1.5, 0.0, 1.5], "pressure_GPa": [2.8, 0.0, -2.63], "lowest_form": {"mean_distance_from_Ti_to_its_6_nearest_O_Å": [1.959, 1.964, 1.97], "mean_distance_from_an_empty_site_of_Ga_to_its_neighbours_Å": [1.862, 1.881, 1.899]}, "saddle": {"mean_distance_from_Ti_to_its_3_nearest_O_Å": [1.805, 1.807, 1.81], "mean_distance_from_an_empty_site_of_Ga_to_its_neighbours_Å": [2.119, 2.133, 2.149]}, "barrier_eV": [2.585, 2.513, 2.442]}, "biaxial_strain_on_(0 0 1)": {"strain_%": [-2.0, -1.0, 0.0, 1.0, 2.0], "stress_GPa": [-6.97, -3.54, 0.0, 3.55, 7.05], "volume_change_per_unit_strain": 1.37, "lowest_form": {"mean_distance_from_Ti_to_its_6_nearest_O_Å": [1.952, 1.958, 1.964, 1.971, 1.979], "mean_distance_from_an_empty_site_of_Ga_to_its_neighbours_Å": [1.854, 1.867, 1.881, 1.895, 1.911]}, "saddle": {"mean_distance_from_Ti_to_its_3_nearest_O_Å": [1.806, 1.807, 1.807, 1.807, 1.807], "mean_distance_from_an_empty_site_of_Ga_to_its_neighbours_Å": [2.106, 2.119, 2.133, 2.15, 2.168]}, "barrier_eV": [2.464, 2.496, 2.513, 2.519, 2.514]}, "uniaxial_stress_along_[1 0 0]": {"strain_%": [-1.0, 0.0, 1.0], "stress_GPa": [-1.54, 0.0, 1.56], "volume_change_per_unit_strain": 0.38, "lowest_form": {"mean_distance_from_Ti_to_its_6_nearest_O_Å": [1.964, 1.964, 1.964], "mean_distance_from_an_empty_site_of_Ga_to_its_neighbours_Å": [1.877, 1.881, 1.885]}, "saddle": {"mean_distance_from_Ti_to_its_3_nearest_O_Å": [1.808, 1.807, 1.808], "mean_distance_from_an_empty_site_of_Ga_to_its_neighbours_Å": [2.131, 2.133, 2.136]}, "barrier_eV": [2.432, 2.513, 2.587]}}, "run_times": ["r²SCAN relaxation and search for lower states of the perfect supercell, in the DFT code (170 atoms): 139 s on 8 vCPUs (AMD EPYC).", "r²SCAN relaxation and search for lower states, in the DFT code (169 atoms): 289 s on 8 vCPUs (AMD EPYC).", "r²SCAN relaxations and searches for lower states under strain of the perfect supercell, in the DFT code, 3 runs (170 atoms): 254 to 506 s each on 8 vCPUs (AMD EPYC).", "r²SCAN relaxations and searches for lower states under strain, in the DFT code (169 atoms): 2,590 s on 8 vCPUs (AMD EPYC).", "r²SCAN saddle search and search for lower states, in the DFT code (169 atoms): 949 s on 8 vCPUs (AMD EPYC).", "r²SCAN saddle searches and searches for lower states under strain, in the DFT code (169 atoms): 2,900 s on 8 vCPUs (AMD EPYC).", "HSE06 relaxation and search for lower states of the perfect supercell, in the DFT code (170 atoms): 29 s on one H200.", "HSE06 relaxation and search for lower states, in the DFT code (169 atoms): 31 s on one H200.", "HSE06 saddle search and search for lower states, in the DFT code (169 atoms): 47 s on one H200.", "PBEsol relaxation and search for lower states of the perfect supercell, in the DFT code (170 atoms): 99 s on 8 vCPUs (AMD EPYC).", "PBEsol relaxation and search for lower states, in the DFT code (169 atoms): 118 s on 8 vCPUs (AMD EPYC).", "PBEsol saddle search and search for lower states, in the DFT code (169 atoms): 157 s on 8 vCPUs (AMD EPYC)."]}